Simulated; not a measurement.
{"formula": "Ge3Ir2S3", "space_group": "R-3", "property": "refractive index and optical absorption", "method": {"name": "r²SCAN by independent particles, moved to HSE06's gap, without excitons, local fields, phonons or spin–orbit coupling", "program": "dft", "known_error": "In our tests on 54 crystals with direct gaps over 1.2 eV, it missed the refractive index measured below the gap by 3% on average, while Abbe numbers were about a quarter too high, and absorption near the edge was often only half the measured."}, "notes": ["If p, d or f levels of Ir form a band edge, spin–orbit coupling mixes them, which can shrink the spread between polarisations.", "The onsets share the error of HSE06's gap. In our tests on nine compounds of Pd, Pt or Ir without moments, none an oxide, fluoride or chloride, HSE06 missed the measured gap by 0.3 eV on average, either way.", "The remaining notes are on the crystal's structure and ground state.", "The gap in r²SCAN is typically 20 to 30% too narrow, by our tests."], "caution": "Some of these results are doubtful; see the notes after them.", "structure": {"cell": {"a": 11.768, "c": 14.482}, "sites": [["Ge", "18f", 0.0168, 0.1781, 0.3399], ["Ge", "18f", 0.0588, 0.6, 0.6027], ["Ir", "6c", 0, 0, 0.2482], ["Ir", "18f", 0.0004, 0.4987, 0.7528], ["S", "18f", 0.0251, 0.1881, 0.8348], ["S", "18f", 0.0508, 0.596, 0.0958]], "relaxed_in": "r²SCAN", "starting_structure": "a calculated one from the Open Quantum Materials Database"}, "values": {"refractive_index_at_long_wavelengths": 3.35, "electronic_permittivity": 11.2, "refractive_index_at_589_nm": 3.81, "refractive_index_at_589_nm_by_polarisation": {"across c": 3.81, "along c": 3.83}, "birefringence_at_long_wavelengths": 0.004, "birefringence_at_589_nm": 0.024, "abbe_number": null, "onset_of_direct_absorption_at_1_per_μm_eV": 1.91, "onset_above_band_gap_eV": 0.31, "onset_of_direct_absorption_at_10_per_μm_eV": 2.76, "direct_absorption_at_589_nm_per_μm": 2.7, "efficiency_of_an_ideal_solar_cell_0.5_μm_thick_by_direct_absorption_percent": 19.7}, "ground_state": {"method": "r²SCAN", "program": "dft", "energy_above_hull_meV_per_atom": 0, "magnetic_order": "none"}, "notes_on_the_results": {"notes": ["Every transition is moved up by 0.47 eV, which makes the least direct gap 1.84 eV, as in HSE06. The band gap in HSE06 is 1.59 eV, and without phonons nothing is absorbed between the two.", "The transition across r²SCAN's least direct gap, at Γ, is allowed: its Kane energy 2|p|²/m is 3.05 eV, as a mean over polarisations (4.6 across c and 0.00 along c). That is summed over the 2 transitions within about 0.03 eV of the lowest.", "Some polarisation reaches 1 per μm at 1.87 eV, and at 1.99 eV all of them do, a spread of 0.12 eV. By axis, it is first reached at 1.87 eV across c and 1.99 eV along c.", "Up to 9 eV, the mean ε₂, smoothed, has a peak of 18 at 4.3 eV.", "Light of 589 nm lies above the direct gap, so the index there is the real part of a complex one, which we haven't tested and which can change fast with the wavelength. The mean index rises by 0.2746 from 656 to 486 nm, for an Abbe number of 10.3, which doesn't count, since the crystal absorbs at or near those wavelengths.", "Sunlight (AM1.5G) offers 25.8 mA/cm² above the band gap of 1.59 eV, of which a film 500 nm thick on a mirror, with no reflection at its front, absorbs 16.7 by direct transitions. With only the radiative loss of a perfect absorber with that gap, a film's efficiency would be 19.7%."]}, "run_times": {"this_property": ["HSE06 single point with band energies (32 atoms, 32 k-points, bands at 1 k-point): 41 s on 32 vCPUs (AMD EPYC).", "r²SCAN single point with independent-particle optics (32 atoms, 32 k-points, 154 empty bands): 60 min on 16 vCPUs (AMD EPYC).", "r²SCAN single point with independent-particle optics (32 atoms, 32 k-points, 1 k-point for the optics, 84 empty bands): 44 s on 4 vCPUs (AMD EPYC).", "Together these used 17 vCPU-hours."]}}